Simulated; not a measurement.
{"formula": "K", "space_group": "Im-3m", "property": "sound speeds, the Debye temperature, and rough estimates of the thermal conductivity", "method": {"name": "Christoffel's equation for sound, starting from the crystal as relaxed in r²SCAN+D3", "program": "dft", "run_in": "r²SCAN+D3", "by_quantity": ["Debye temperature, longitudinal speed of sound, transverse speed of sound: r²SCAN+D3, from the elastic constants"], "in_general": "The elastic constants, from strained cells in the ground state's own method, give the speeds and the Debye temperature. Cahill's model gives the conductivity of a glass, and Slack's formula a rough one for the crystal, with no scattering calculated and the anharmonicity guessed from Poisson's ratio. In our test on 51 measured crystals, with r²SCAN's elastic constants, Slack's was typically off by a factor of 2.6, either way. The ground state's own program gives the stresses. Our own scripts fit the elastic constants to them, and apply the published formulas."}, "values": {"longitudinal_sound_speed_of_a_polycrystal_in_km/s": 2.49, "shear_sound_speed_of_a_polycrystal_in_km/s": 1.24, "Debye_mean_of_the_sound_speeds_in_km/s": 1.31, "highest_sound_speed_in_any_direction_in_km/s": 2.87, "lowest_sound_speed_in_any_direction_in_km/s": 0.71, "acoustic_impedance_of_a_polycrystal_in_MRayl": 2.2, "Debye_temperature_from_the_elastic_constants_in_K": 93, "least_lattice_thermal_conductivity_at_300_K_by_Cahill's_model_in_W/(m_K)": 0.16, "lattice_thermal_conductivity_at_300_K_by_Slack's_formula_in_W/(m_K)": null}, "structure": {"cell": {"a": 5.292}, "sites": [["K", "2a", 0, 0, 0]], "relaxed_in": "r²SCAN+D3", "starting_structure": "a measured one from the Crystallography Open Database"}, "notes_on_the_results": {"notes": ["Sound, from the elastic constants by the DFT code's r²SCAN+D3: in a polycrystal 2.49 km/s lengthwise and 1.24 in shear, from a bulk modulus of 3.6 GPa, a shear modulus of 1.3 GPa and a density of 0.88 g/cm³. Its acoustic impedance is 2.2 MRayl.", "The three waves' speeds in km/s are 2.19, 1.76 and 1.76 along a. Over all directions they range from 0.71 to 2.87.", "Debye temperature: 93 K, from a mean speed of 1.31 km/s, which is over the single crystal's directions and weights the slowest waves most.", "Cahill's model gives 0.16 W/(m K) at 300 K for the conductivity that its lattice would have as a glass, which is roughly the least that it could have.", "In r²SCAN+D3 it is a metal, whose electrons carry and scatter heat, so Slack's estimate is left out."]}, "run_times": {"this_calculation": ["r²SCAN+D3 relaxation in a fixed cell for the elastic constants, 2 runs (1 atom, 18×18×18 k-mesh, 1 step): 6 s each on 16 vCPUs (AMD EPYC)."]}}